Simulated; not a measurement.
{"formula": "TiGe2O6", "space_group": "C2/c", "property": "point defect", "of": {"defect": "Al on Ti's site"}, "method": {"name": "HSE06 supercell at one k-point, with the atoms held where r²SCAN left them after a search in PBEsol, and corrected for its size", "program": "VASP 6.6.1, with our DFT code for the band gap and the permittivities, and pydefect 0.10.1 for the correction", "known_error": "Only two deep acceptors' levels were checked, which were 0.06 and 0.13 eV deeper than measured; it binds localised holes less deeply than our study in r²SCAN, by up to 2 eV in the widest gaps."}, "notes": ["Charges from +1 to −1 were calculated, in a supercell of 72 atoms whose images lie 10.0 Å apart. There, at one mean-value k-point, away from Γ, VASP relaxed ten defect structures with PBEsol, and then, with r²SCAN, the best at each charge that the defect held. A relaxation stops, often at its first step in the second functional, once it is predicted to gain under 4 meV more in the first or 8 meV in the second, and that gain is counted. One that runs out of steps may have up to 50 meV left. The size correction (after Kumagai and Oba) uses a static permittivity of 9.3 to 13.0 by axis.", "This Al has no valence electron left to give once the defect's charge is −1, so at +1 the further holes are on the host's atoms. Only the nearest neighbours are listed, so longer bonds may be left out.", "In such a compound of Ti, HSE06's gap may be too wide as well as too narrow, and the levels' depths err with it.", "The remaining notes are on the crystal's structure and ground state.", "In a wide-gap oxide of Ti, V, Nb, Ta, Mo or W, the gap in r²SCAN is typically 0 to 15% below the measured edge of absorption, by our tests."], "caution": "Some of these results are doubtful; see the notes after them.", "structure": {"cell": {"a": 9.968, "b": 8.89, "c": 5.554, "beta": 109.84}, "sites": [["Ti", "4e", 0, 0.1019, 0.25], ["Ge", "8f", 0.2049, 0.4139, 0.2571], ["O", "8f", 0.1075, 0.0681, 0.6252], ["O", "8f", 0.1346, 0.4768, 0.9442], ["O", "8f", 0.1418, 0.23, 0.2448]], "relaxed_in": "r²SCAN", "starting_structure": "a calculated one from the Alexandria database"}, "values": {"host_band_gap_eV": 5.13, "stable_charges": [1, -1], "further_charges_may_be_stable": true, "transition_levels": [{"charges": "+1/-1", "above_valence_band_eV": 1.29, "below_conduction_band_eV": 3.84}]}, "ground_state": {"method": "r²SCAN", "program": "our DFT code", "energy_above_hull_meV_per_atom": 51, "magnetic_order": "none"}, "notes_on_the_results": {"notes": ["VASP then ran HSE06 on four of the defect's structures and on the perfect cell, with the atoms held. Those are the states that were stable in r²SCAN or might become so, and the hybrid hasn't tested any other charge. The valence-band top is the perfect cell's highest level, moved by r²SCAN's step from its k-point to the true top, and the gap of 5.1 eV is HSE06's by our DFT code.", "As the Fermi level rises through the gap, the defect's charge goes from +1 to −1. (+1/−1) lies 1.29 eV above the valence-band top and 3.84 eV below the conduction-band bottom. It takes more than one electron at once, but there the charge 0 lies 0.09 eV higher, so near that a negative U isn't shown.", "Counting from the valence-band top, the study from r²SCAN's energies, in the same gap, has (+1/0) unsettled at 0.66 eV; (0/−1) at 1.71 eV. That study's energy at a charge of 0 isn't plain r²SCAN's, whose self-interaction tends to spread a carrier. The trapped hole's energy is taken from its orbital, as calculated in the same structure without that carrier.", "At a charge of −1, it has 6 O at 1.85 to 2.00 Å, where Ti had 6 O at 1.82 to 2.10 Å. At a charge of +1, it has 6 O at 1.81 to 1.96 Å, where Ti had 6 O at 1.82 to 2.10 Å, and lies 0.3 Å off the site, and 2 O atoms have moved 0.9 Å off their sites, and two O have formed a bond of 1.52 Å.", "At a charge of +1, HSE06 leaves a force of 0.8 eV/Å, net of any in the perfect cell, on an atom, so that state might gain up to some tenths of an eV by relaxing. With self-interaction taken out, the study in r²SCAN traps a hole 1.71 eV from the valence-band top, at a charge of 0. Methods can differ by half an eV or more on such a carrier, even on one structure."]}, "run_times": {"this_property": ["Our DFT code, r²SCAN single point (18 atoms, 36 k-points): 8 s on 4 vCPUs (AMD EPYC).", "Our DFT code, HSE06 single point with band energies (18 atoms, 30 k-points, bands at 3 k-points): 69 s on 16 vCPUs (AMD EPYC).", "Our DFT code, r²SCAN single point with band energies (18 atoms, 90 k-points, bands at 4 k-points): 14 s on 4 vCPUs (AMD EPYC).", "Our DFT code, r²SCAN DFPT Γ-point phonons, permittivity and Born charges with their ground state (18 atoms, 36 k-points, further k-points of its own for the field's response): 34 s on 16 vCPUs (AMD EPYC).", "pydefect, finite-size charge corrections, 18 runs: 1 to 4 s each on 4 vCPUs (AMD EPYC), summing to 41 s.", "Its runs, timed or not, include those on the perfect crystal, and the semilocal search for the defect's structures."]}}